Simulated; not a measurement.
{"formula": "LuC2", "space_group": "I4/mmm", "property": "orbital make-up of the electronic states", "method": {"name": "r²SCAN, with Löwdin's projections of the states", "program": "our DFT code", "known_error": "In our tests on 61 crystals, our DFT code and VASP agreed within 0.05 eV on a centre and 1 point on a share nine times in ten, but another choice of orbitals often changes a share by 10 to 60% of itself, and typically moves a centre by 0.1 eV, or by 0.3 for an early metal's d and 0.7 for a metal's p."}, "notes": ["Our DFT code projects the states on free atoms' orbitals, made orthogonal by Löwdin's method, and our own script averages over energy, so counts and shares are approximate.", "A shell's centre is the mean energy of the middle 80% of its filled states, over all its element's atoms, and its marks are the means around their 10% and 90% points. Its count includes its share of the bonds, so a formally empty shell has one too.", "Energies are from the Fermi level, and states are counted down to −12 eV, or −17 for Lu 5d and C 2p. A shell may have gaps between its marks, so its centre is a mean and needn't be a level. Weight in a distant band can pull a mark far out, and the centre too.", "Densities of states are of both spins, and are converged to about 5%, except beside narrow peaks and in dips. Those at the Fermi level are averaged over about 0.1 eV, so beside a steep edge they take in its tail.", "The rest of the states lies in shells that aren't named, such as most elements' outer s, or in no orbital, as between the atoms. Most metals' empty p shells aren't projected on, so their neighbours' counts and shares take in part of that weight.", "The d shell of Lu is wide enough to take in part of the neighbours' states, so its weight in the filled states and at the Fermi level can be too high.", "r²SCAN puts Lu's filled 4f levels too high, so their centre is too shallow.", "These states are calculated without spin–orbit coupling, which would split Lu 4f."], "caution": "The crystal's structure or ground state is in some doubt; see the notes after the results.", "structure": {"cell": {"a": 3.557, "c": 6.021}, "sites": [["Lu", "2a", 0, 0, 0], ["C", "4e", 0, 0, 0.3922]], "relaxed_in": "r²SCAN", "starting_structure": "a calculated one from the Materials Project"}, "values": {"filled_shells": {"Lu 5d": {"electrons_per_atom": 1.9, "centre_eV": -4.98, "lower_mark_eV": null, "upper_mark_eV": -0.7}, "Lu 4f": {"electrons_per_atom": 14.0, "centre_eV": -5.22, "lower_mark_eV": -5.5, "upper_mark_eV": -5.0}, "C 2p": {"electrons_per_atom": 3.1, "centre_eV": -5.46, "lower_mark_eV": -10.7, "upper_mark_eV": -2.8}}, "states_at_the_fermi_level_per_eV_per_atom": 0.22, "mean_states_per_eV_per_atom_in_ranges_from_the_fermi_level": {"−1.5 to 0 eV": 0.16, "−0.3 to 0 eV": 0.21, "0 to 0.3 eV": 0.23, "0 to 1.5 eV": 0.28}, "shares_at_the_fermi_level_percent": {"Lu 5d": 50, "C 2p": 44, "Lu 4f": 1, "the rest": 5}, "states_at_the_fermi_level_per_eV_per_atom_of_its_element": {"Lu 5d": 0.33, "Lu 4f": 0.005, "C 2p": 0.15}}, "ground_state": {"method": "r²SCAN", "program": "our DFT code", "energy_above_hull_meV_per_atom": 102, "magnetic_order": "none"}, "notes_on_the_results": {"notes": ["Part of Lu 5d lies far down, among the s bands, which pull its lower mark down to −12.3 eV, so that isn't given as a value.", "Within 1.5 eV of the Fermi level the density of states, per eV and atom and averaged over about 0.1 eV, is highest (0.34) at the upper end of that range. Within 1.5 eV of the Fermi level it is lowest (0.099) at the lower end of that range.", "The remaining notes are on the crystal's structure and ground state.", "Learned potentials relaxed some other structures of this formula and put them higher, and DFT didn't calculate them, so one may still be lower."]}, "run_times": {"this_property": ["Our DFT code, r²SCAN single point with density of states (3 atoms, 12×12×12 k-mesh, 22×22×22 k-mesh for the density of states): 16 s on 4 vCPUs (AMD EPYC)."]}}